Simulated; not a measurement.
{"formula": "Ag2CdSnSeS3", "space_group": "Cm", "property": "point defect", "of": {"defect": "Sr on Ag's site"}, "method": {"name": "HSE06 supercell at one k-point, with the atoms held where r²SCAN+rVV10 left them after a search in PBEsol, and corrected for its size", "program": "VASP 6.6.1, with our DFT code for the band gap and the permittivities, and pydefect 0.10.1 for the correction", "known_error": "Twenty donors' levels were 0.13 eV from measured ones on average, but the eight deeper than 0.1 eV were 0.3 off and the worst 1.2."}, "notes": ["Charges from +1 to −1 were calculated, in a supercell of 48 atoms whose images lie 10.9 Å apart. There, at one mean-value k-point, away from Γ, VASP relaxed nine defect structures with PBEsol, and then, with r²SCAN+rVV10, the best at each charge that the defect held. A relaxation stops, often at its first step in the second functional, once it is predicted to gain under 4 meV more in the first or 8 meV in the second, and that gain is counted. One that runs out of steps may have up to 50 meV left. The size correction (after Kumagai and Oba) uses a static permittivity of 9.0 to 10.1 by axis, from our DFT code's perturbation theory with r²SCAN. That functional gives this crystal a direct gap of only 0.52 eV, so the permittivity is a rough one, from a coarse k-mesh that avoids the points of high symmetry.", "VASP then ran HSE06 on three of the defect's structures and on the perfect cell, with the atoms held. Those are the states that were stable in r²SCAN or might become so, and the hybrid hasn't tested any other charge. The valence-band top is the perfect cell's highest level, moved by r²SCAN's step from its k-point to the true top, and the gap of 1.1 eV is HSE06's by our DFT code. These values leave out spin–orbit coupling, which hardly changes the ground state's gap.", "Only the nearest neighbours are listed, so longer bonds may be left out.", "A shallow level's depth isn't the hybrid's own, since the model takes its mass and permittivity from the study in r²SCAN.", "The remaining notes are on the crystal's structure and ground state.", "r²SCAN+rVV10 puts Cu's and Ag's filled d levels too high, so such a compound's gap is typically 0.6 to 1.1 eV too narrow, and can close."], "caution": "Some of these results are doubtful; see the notes after them.", "values": {"host_band_gap_eV": 1.13, "stable_charges": [1, 0], "transition_levels": [{"charges": "+1/0", "above_valence_band_eV": 1.11, "below_conduction_band_eV": 0.02, "kind": "shallow donor"}]}, "structure": {"cell": {"a": 8.214, "b": 8.092, "c": 7.252, "beta": 124.16}, "sites": [["Ag", "4b", 0, 0.2295, 0], ["Cd", "2a", 0.4849, 0, 0.481], ["Sn", "2a", 0.9853, 0, 0.4856], ["Se", "2a", 0.3576, 0, 0.7452], ["S", "2a", 0.8603, 0, 0.7182], ["S", "4b", 0.3681, 0.261, 0.2417]], "relaxed_in": "r²SCAN+rVV10", "starting_structure": "a calculated one from the Open Quantum Materials Database"}, "ground_state": {"method": "r²SCAN+rVV10", "program": "our DFT code", "energy_above_hull_meV_per_atom": 23, "magnetic_order": "none"}, "notes_on_the_results": {"notes": ["As the Fermi level rises through the gap, the defect's charge goes from +1 to 0. (+1/0) is shallow: no deeper state of its electron was found, and a hydrogen-like model with a calculated band mass of 0.13 free-electron masses binds it by roughly 0.019 eV. No negative state was found to be stable in the gap (though the crossing (+1/−1) lies only 0.39 eV inside the conduction band).", "Counting from the valence-band top, the study from r²SCAN+rVV10's energies, in the same gap, has (+1/0) shallow, about 0.019 eV from the conduction-band bottom by a hydrogen-like model.", "At a charge of +1, it has 3 S at 2.81 Å and 1 Se at 2.91 Å, where Ag had 3 S at 2.52 Å and 1 Se at 2.67 Å.", "In HSE06 some of the charge is in a band at a charge of 0, so that state is left out.", "At a charge of −1 the extra electrons spread widely from each of the search's usual starting structures that settled in PBEsol, whose conduction band lies too low. So four distorted starting structures were relaxed again at a k-point where that band lies 0.24 eV higher. The lowest structure that kept those electrons localised was relaxed in r²SCAN+rVV10 at the usual k-point, and kept them there too.", "These further numbers aren't settled. A state at a charge of 0 isn't counted, since some of the charge is in a band. If it is counted, then by HSE06's own states, at +1, 0 and −1, (+1/0) lies 0.73 eV inside the conduction band. The energy of so spread an electron depends on the cell. At its one k-point, the perfect crystal's lowest empty level lies 0.99 eV above the conduction-band bottom, and the electron gains up to 0.11 eV by exchange with itself."]}, "run_times": {"this_property": ["Our DFT code, r²SCAN single point, 2 runs (8 atoms): 11 s (60 k-points) and 22 s (180 k-points) on 4 vCPUs (AMD EPYC).", "Our DFT code, r²SCAN single point with band energies (8 atoms, 128 k-points, bands at 172 k-points): 14 s on 16 vCPUs (AMD EPYC).", "Our DFT code, r²SCAN single point with band energies, 2 runs (8 atoms): 13 s (100 k-points, bands at 4 k-points) and 18 s (128 k-points, bands at 5 k-points) on 4 vCPUs (AMD EPYC).", "Our DFT code, HSE06 single point with band energies (8 atoms, 75 k-points, bands at 1 k-point): 82 s on 16 vCPUs (AMD EPYC).", "Our DFT code, r²SCAN DFPT permittivity and Born charges with their ground state (8 atoms, 45 k-points): 95 s on 16 vCPUs (AMD EPYC).", "Our DFT code, r²SCAN DFPT Γ-point phonons with their ground state (8 atoms, 45 k-points): 7.3 min on 16 vCPUs (AMD EPYC).", "pydefect, finite-size charge corrections, 18 runs: 2 to 3 s each on 4 vCPUs, summing to 45 s.", "Its runs, timed or not, include those on the perfect crystal, and the semilocal search for the defect's structures."]}}